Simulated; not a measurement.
{"formula": "SrLa2ZrO6", "space_group": "R3", "property": "electronic permittivity and Born charges", "method": {"name": "HSE06 perturbation theory, with the ions held, on the structure from r²SCAN", "program": "dft", "known_error": "In our tests of HSE06 on 19 crystals without moments, the electronic permittivity was typically 2% from the measured one, and at worst 35% too low."}, "notes": ["The indices and the reflectance, at normal incidence, hold well below the gap and above the vibrations, and the polarisability is by Clausius and Mossotti's relation. A single permittivity is a mean over directions, and the single index and the reflectance follow from the mean electronic permittivity. The principal indices are listed lowest first, and the birefringence is their spread.", "Tensors have x along a and y in the plane of a and b, and a Born tensor is that of the atom at its site's listed position, with a row for each direction of the field. An element's sites are numbered in the structure's order.", "The structure's stability wasn't tested in HSE06.", "The remaining notes are on the crystal's structure and ground state.", "The gap in r²SCAN is typically 20 to 30% too narrow, by our tests."], "structure": {"cell": {"a": 6.034, "c": 15.243}, "sites": [["Sr", "3a", 0, 0, 0], ["La", "3a", 0, 0, 0.2278], ["La", "3a", 0, 0, 0.7289], ["Zr", "3a", 0, 0, 0.5096], ["O", "9b", 0.0511, 0.3382, 0.1136], ["O", "9b", 0.0652, 0.6646, 0.271]], "relaxed_in": "r²SCAN", "starting_structure": "a calculated one from the Alexandria database"}, "values": {"electronic_permittivity": 3.84, "refractive_index": 1.96, "principal_refractive_indices": [1.922, 1.977, 1.977], "birefringence": 0.055, "reflectance_below_the_gap": 0.105, "electronic_polarisability_Å3_per_formula_unit": 18.6, "electronic_permittivity_tensor": [[3.91, 0, 0], [0, 3.91, 0], [0, 0, 3.69]], "born_charges_e": [{"site": "Sr", "mean": 2.58, "tensor": [[2.66, 0.07, 0], [-0.07, 2.66, 0], [0, 0, 2.42]]}, {"site": "La1", "mean": 4.01, "tensor": [[4.43, -0.22, 0], [0.22, 4.43, 0], [0, 0, 3.15]]}, {"site": "La2", "mean": 4.13, "tensor": [[4.07, -0.03, 0], [0.03, 4.07, 0], [0, 0, 4.26]]}, {"site": "Zr", "mean": 4.83, "tensor": [[4.99, 0.27, 0], [-0.27, 4.99, 0], [0, 0, 4.52]]}, {"site": "O1", "mean": -2.58, "tensor": [[-2.53, -0.31, -0.63], [-0.3, -2.96, -0.43], [-0.78, -0.5, -2.26]]}, {"site": "O2", "mean": -2.6, "tensor": [[-3.09, 0.39, 0.1], [0.43, -2.2, 0.36], [0.08, 0.38, -2.53]]}]}, "ground_state": {"method": "r²SCAN", "program": "dft", "energy_above_hull_meV_per_atom": 67, "magnetic_order": "none"}, "run_times": {"this_property": ["HSE06 single point (10 atoms, 16 k-points): 4 s on 16 vCPUs (AMD EPYC).", "HSE06 DFPT permittivity and Born charges with their ground state (10 atoms, 16 k-points, further k-points of its own for the field's response): 15 s on 16 vCPUs (AMD EPYC).", "Together these used 5.1 vCPU-minutes."]}}